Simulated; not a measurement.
{"formula": "Na3SbS4", "space_group": "I-43m", "property": "Pockels effect", "method": {"name": "r²SCAN perturbation theory for χ⁽²⁾, the Raman tensors, the Born charges and the vibrations at Γ, in a clamped cell at 0 K and at low optical frequency", "program": "The DFT code, with our own scripts for combining those by Veithen, Gonze and Ghosez's formula", "known_error": "In our tests on ten bulk crystals with gaps over 1.5 eV in r²SCAN, a main entry was typically 16% from the measured one and 0.6 to 1.3 times it, but three or four times off against films of AlN and GaN, and other entries were rougher."}, "notes": ["r is in Voigt's notation, with x, y and z along a, b and c. Symmetry gives the entries that aren't listed, and all change sign in the inverted crystal.", "Each largest value is over all polarisations of the light and directions of the field. The field's sense, which isn't given, is the one that makes r positive, and its parts' signs follow that.", "A field E changes the refractive index n by −n³rE/2.", "A direction in square brackets is a lattice vector's.", "The values leave out spin–orbit coupling.", "The remaining notes are on the crystal's structure and ground state.", "The gap in r²SCAN is typically 20 to 30% too narrow, by our tests."], "values": {"largest_r_pm_per_V": 4.04, "largest_n3r_pm_per_V": 36.8, "largest_n3r_over_the_permittivity_along_the_field_pm_per_V": 2.52, "of_the_largest_r": {"light_polarised": "along [111]", "field": "along [111]", "electrons_part_pm_per_V": 3.59, "ions_part_pm_per_V": 0.45, "clamped_permittivity_along_the_field": 14.6, "vibrations_that_give_most": [{"frequency_cm-1": 184, "part_pm_per_V": 3.53, "kinetic_energy": "64% on S, 26% on Na and 11% on Sb"}, {"frequency_cm-1": 54, "part_pm_per_V": -1.59, "kinetic_energy": "85% on Na and 11% on Sb"}, {"frequency_cm-1": 377, "part_pm_per_V": -1.14, "kinetic_energy": "78% on S and 22% on Sb"}]}, "r_pm_per_V": {"r41": -3.5}, "electrons_parts_pm_per_V": {"r41": -3.11}, "ions_parts_pm_per_V": {"r41": -0.39}, "refractive_index": 2.089}, "structure": {"cell": {"a": 7.177}, "sites": [["Na", "6b", 0, 0.5, 0.5], ["Sb", "2a", 0, 0, 0], ["S", "8c", 0.1887, 0.1887, 0.1887]], "relaxed_in": "r²SCAN", "starting_structure": "a calculated one from the Materials Project"}, "ground_state": {"method": "r²SCAN", "program": "dft", "energy_above_hull_meV_per_atom": 5, "magnetic_order": "none"}, "notes_on_the_results": {"notes": ["The electrons' response keeps r²SCAN's own gap, which is about 2.4 eV on its k-mesh, though a mesh can miss the band edges. The cell is clamped, as above its acoustic resonances, so the part that a piezoelectric strain adds is left out.", "An assumed error of 0.06 eV/Å² in the force constants could change the largest r by about 0.41 pm/V.", "The product n³r is largest for about the same light and field as r.", "The ratio of n³r to the clamped permittivity along the field is largest for about the same light and field as r.", "The remaining notes are on the crystal's structure and ground state.", "The crystal lies 5 meV per atom above another structure of this formula, a measured one (COD 4518779) in space group P-42_1c."]}, "run_times": {"this_property": ["r²SCAN DFPT Raman tensors and χ⁽²⁾ with their ground state (8 atoms, 4×4×4 k-mesh, further k-points of its own for the field's response): 20 s on 16 vCPUs (AMD EPYC).", "r²SCAN DFPT Γ-point phonons, permittivity and Born charges with their ground state (8 atoms, 5×5×5 k-mesh, further k-points of its own for the field's response): 15 s on 16 vCPUs (AMD EPYC).", "Together these used 9.3 vCPU-minutes."]}}